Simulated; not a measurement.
{"fragment": "SiHI2", "formula": "SiHI2", "covered_by": "CH3O*, 12 in the cell, or 7.9 a nm²", "face": "TaSi₂(10-12)", "about": "Part of a network of reactions for the thermal atomic layer deposition of TaSi2 on itself. The slab was cut from the crystal at rev-vdW-DF2's lattice (a = 4.800, c = 6.586 Å), and is 7.6 Å thick, with its lowest 52% of atoms held and Si outermost. In rev-vdW-DF2 it had the lowest surface energy of 24 endings of 6 low-index faces that aren't polar, each in its smallest cell, at chemical potentials midway between those of the film's equilibria with its two neighbouring solids. In rev-vdW-DF2's tests of this slab with Cl, CO and an adatom, a finer k-mesh than the energies' moved an energy of adsorption by up to 0.009 eV (0.6%), a wider cell (where the site was the same) by 0.01 eV (0.7%), and more held layers by 0.06 eV (3.8%), where the percentages are of those energies' mean size.", "method": "Plane-wave PAW DFT in our DFT code. rev-vdW-DF2 made the structures and vibrations, from starts that learned potentials proposed, and r²SCAN+rVV10, optB88-vdW and RPBE are single points on those structures. optB88-vdW is close kin to rev-vdW-DF2, so their agreement shows little. RPBE has no dispersion, so it binds large fragments too weakly, to the slab and to each other. A star marks what is adsorbed. Energies are electronic, with no zero-point energy unless they say so. PET-MAD ran with D3 dispersion. The slab is Ta27Si60, with its lowest 45 atoms held, in a cell of 1.53 nm² by 25 Å, with a dipole correction. Its k-mesh is 2×2 shifted for structures and 3×3 shifted for energies, which are extrapolated from a Gaussian smearing of 0.2 eV. Each energy had a search for lower electronic states. rev-vdW-DF2's also tested for a magnet, and the other methods have spin only where it found one. In a bond or a structure the slab's atoms are marked (s) and the layer's (l), and z is from the slab's highest atom under the layer alone. Atoms count as bonded within 1.22 times the sum of their covalent radii plus 0.1 Å, and hollows of different stacking aren't told apart. Wavenumbers are with the slab held still, so by the reduced mass the stretch of a bond to one of its atoms is too low, by up to about half where that atom is much the lighter. The layer is held still too, so the stretch of a heavy atom's bond to one of its light atoms can be several times too low. The layer's copies are spectators, and whatever the equation names is added to them. Every structure has that same count, which stay whole on the slab but are arranged anew, and its energy is taken against the layer alone, as its own search arranged it, which needn't be the lowest way. What is added can squeeze the spectators into the rest of a small cell, which can cost more than on a wide face at this coverage. Only a metal atom that is added, bare or in a complex, may bond to spectators, and not if one of its ligands is their like. Any other bond to one counts as another species, and so as another step. Whether such a layer would form, or last at a process's temperature, isn't tested here.", "the_layer_alone_in_rev-vdW-DF2": {"copies_by_their_bonds": {"O to 1 Si and 1 Ta": 7, "O to 1 Si": 5}, "it_rebuilds_the_face": "It moves atoms of the slab by up to about 1.5 Å."}, "known_errors": ["Against 9 binding energies of H, O and small molecules on Ru, Rh and Ir, derived from measurements, the mean absolute error was 0.33 eV (29% of the mean size) in rev-vdW-DF2, 0.49 (43%) in r²SCAN+rVV10, 0.33 (29%) in optB88-vdW and 0.29 (25%) in RPBE. In rev-vdW-DF2, all of them were too strong. RPBE's error is mostly that of NH₃ and two alkanes, which it binds too weakly or not at all. In rev-vdW-DF2, 7 differences between them of over 0.2 eV (0.61 on average) were 25% off, and 100% had the right sign. So rev-vdW-DF2 missed our pass mark (0.2 eV and 25%, with differences under 50% off and 85% right in sign). Trends between faces are barely tested. No measured case had a halogen, a precursor or a large ligand, or was on Mo or a compound.", "That check is of clean faces. Among spectators only two values were checked, water's binding among O on Ru and CO's barrier to burning among O on Rh (with 0.44 of a layer, against the measured 0.5), and the mean absolute error was 0.18 eV (20% of the mean size) in rev-vdW-DF2, 0.33 (37%) in r²SCAN+rVV10, 0.18 (21%) in optB88-vdW and 0.27 (30%) in RPBE. These are too few for a pass.", "A lower arrangement may exist. A fragment that is no step's reactant has seldom had such a start.", "Of 161 random states and tops on covered faces, a search twice as long from another seed found one lower by over 0.1 eV for 29 (18%), by 1.12 eV at most, and only a higher one for 25. It found one for 1 of the 2 that had none.", "In 14 random cases with no spin in the narrower cells, VASP's r²SCAN+rVV10 gave the saddles' heights over their two ends within 0.008 eV of this program's on average (1.0% of their mean size), and 0.04 eV at worst."], "search": "The learned potential PET-MAD relaxed 118 starts, and then 96 changes to the lowest. Some were set aside, as it broke up (24 starts); one of the slab's atoms left its site (19 starts); it bonded to a spectator (8 starts); a spectator rose out of contact with the slab (7 starts); two spectators came within bonding distance (2 starts); a spectator broke up (1 start). Another learned potential relaxed the lowest again. DFT relaxed 5 of the proposed structures.", "reaction": "2 HI(g) + SiH4(g) → SiHI2* + 2.5 H2(g)", "its_energy_eV": {"covered": {"rev-vdW-DF2": -1.45, "r²SCAN+rVV10": -1.57, "optB88-vdW": -1.56, "RPBE": 0.55, "range": "2.12 eV, 165% of their mean size (0.12 eV without RPBE)", "signs": "differ, but only by RPBE's"}, "clean": {"rev-vdW-DF2": -2.6, "r²SCAN+rVV10": -2.61, "optB88-vdW": -2.59, "RPBE": -1.48}}, "rise_from_the_clean_face_eV": {"rev-vdW-DF2": 1.15, "r²SCAN+rVV10": 1.04, "optB88-vdW": 1.02, "RPBE": 2.02, "range": "1.00 eV, 76% of their mean size (0.13 eV without RPBE)", "signs": "agree"}, "in_rev-vdW-DF2": {"bonded": "Si to 1 Ta", "bonded_on_the_clean_face": "Si to 1 Ta; I to 1 Si and 1 Ta", "bonds_to_the_slab_Å": {"Si2–Ta(s)": [2.73]}, "own_bonds_Å": {"I1–Si2": 2.7, "Si2–H3": 1.49, "Si2–I4": 2.65}, "bader_charge_e": -0.62, "bader_charges_e": {"I1": -0.48, "Si2": 0.99, "H3": -0.65, "I4": -0.48}, "work_function_eV": {"the_layer_alone": 2.97, "with_it": 3.9}, "wavenumbers_cm-1": "42 44 58 64 67 110 214 230 261 638 731 2139", "to_the_nearest_spectators_Å": ["H3–H(l) 1.96", "I4–H(l) 2.73", "I1–H(l) 2.80"], "structure_Å": "I1 0.00 0.00 3.02; Si2 -1.13 -1.33 0.95; H3 -2.32 -0.43 0.95; I4 -2.06 -2.99 2.80; Ta(s) -0.14 -2.01 -1.50; H(l) -2.38 1.50 1.30; H(l) -2.61 -5.21 1.30; H(l) 0.30 2.22 1.34"}, "doubts": ["Some of these results are doubtful; see the notes after them."], "notes_on_the_results": {"doubts": ["SiHI2*, with the layer, moves an atom of the slab by about 1.14 Å, so it doesn't simply lie on the face as that was cut.", "In rev-vdW-DF2 2 of 5 starts of SiHI2* on the clean face didn't stay as they were. The lowest of those became SiHI* + I*, 0.58 eV below the given state, which may be short-lived."]}, "run_times": ["a search for a fragment's layers with the learned potential PET-MAD (197 atoms): 11,168 s on 16 vCPUs (AMD EPYC).", "anneals by molecular dynamics, and relaxations with a learned potential, and not DFT (147 atoms): 72 s on one shared H100.", "relaxations with a learned potential, and not DFT, 2 runs (147 to 151 atoms): 4 to 6 s each on one shared H100.", "rev-vdW-DF2 relaxation of a slab in our DFT code, 10 runs (147 to 151 atoms): 307 to 946 s each on 16 vCPUs (AMD EPYC, Intel Xeon).", "rev-vdW-DF2 single point on a slab in our DFT code, with a search for lower electronic states, 5 runs (147 to 151 atoms): 45 to 775 s each on 16 vCPUs (AMD EPYC, Intel Xeon).", "a search for a fragment's poses with the learned potential PET-MAD (91 atoms): 813 s on 16 vCPUs (AMD EPYC).", "a search for a fragment's poses among spectators with the learned potential PET-MAD (151 atoms): 1,935 s on 16 vCPUs (Intel Xeon).", "r²SCAN+rVV10 single point on a slab in our DFT code, with a search for lower electronic states, 3 runs (147 to 151 atoms): 237 to 390 s each on 16 vCPUs (AMD EPYC, Intel Xeon).", "optB88-vdW single point on a slab in our DFT code, with a search for lower electronic states, 3 runs (147 to 151 atoms): 62 to 154 s each on 16 vCPUs (AMD EPYC).", "RPBE single point on a slab in our DFT code, with a search for lower electronic states, 3 runs (147 to 151 atoms): 63 to 90 s each on 16 vCPUs (AMD EPYC, Intel Xeon).", "rev-vdW-DF2 force constants of an adsorbate by finite differences in our DFT code (151 atoms): 485 s on 16 vCPUs (AMD EPYC)."]}